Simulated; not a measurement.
{"material": "amorphous Zr₀.₈Y₀.₂O₁.₉ on Si", "family": "amorphous insulators on silicon, germanium and other cubic channels", "design": {"channel": "Si", "host": "Zr", "guest": "Y", "share": 0.2, "nitrogen": 0}, "what": "one periodic stack of amorphous Zr₀.₈Y₀.₂O₁.₉ and Si(001), with two interfaces", "formula": "Y8Zr32O92Si88", "method": "A stack is periodic, with two abrupt interfaces on Si(001), and has no native oxide, interlayer, hydrogen or fixed charge. The insulator has just enough extra anions to take the electrons of the faces' cut bonds. The insulator was melted and quenched between the faces by the learned potential PET-MAD, with every mass set to 25 u, under restraints that keep the channel whole, its back bonds free of anions, the anions apart and the film unpolarised. Then r²SCAN relaxed it for up to about eight steps at one k-point, with the channel's inner planes held, and lined up the two sides by the potentials at their atoms. The insulator's edges are medians over 6 cells of the glass alone, which PET-MAD quenched and r²SCAN relaxed. They are from PBE0 with 1/ε∞ of exact exchange, in one snapshot of PET-MAD's zero-point and 300 K vibrations. The channel's edges are HSE06's at r²SCAN's lattice, with the valence edge raised as spin–orbit coupling raises r²SCAN's. The code is our DFT code, but for the channel's lattice and spin–orbit shift and the glass's ε∞, which are VASP's.", "check_against_measurements": {"summary": "This method failed its check, against internal photoemission from one group on 12 channels and photoemission from seven groups on silicon. Between channels, a change in the insulator's conduction edge over the channel's valence edge was 0.68 eV off (root mean square), where 0.5 was allowed and predicting no change gives 0.70. A change of insulator was 0.69 eV off for electrons, against 0.64, and 0.87 for holes, against 0.92. Without silica, both were about twice as far off as predicting no change. Against internal photoemission, the conduction edges of insulators other than silica lay 0.5 eV too low on silicon, on average, and 0.5 eV too high on germanium. Barriers for holes were 0.7 eV too high on average, and Al₂O₃'s and HfO₂'s on silicon 0.9 to 2.3 eV too high. Nine of the alloy channels weren't compared, SiGe among them. The channel's gap, which the barrier for electrons subtracts, is unchecked, as are the density, the permittivity and the bonds.", "properties": {}}, "caveats": ["The potential feels no long-range field, and it sets where the ions near the interface end up, and so the interface's dipole. Melting eight pairs again in r²SCAN moved their mean barriers by up to 0.7 eV, and the standard errors leave that out.", "A stack has a gap if r²SCAN gives it over 0.3 eV at its one k-point. The others are averaged in, and the mean is unsound if they are the majority.", "By our own rule, a cell is partly crystallised if its cations' strongest Bragg peak is over half a perfect crystal's. Glassy ones have 0.15 to 0.4 of it, and some lie between.", "The hybrid's gaps of these glasses can miss those of real films by about 2 eV either way. Silica's is 9.9 eV against a measured 8.9 (Afanas'ev and Stesmans, 2000)."], "why_null": "On silicon, melts by this potential put the conduction edges of Al₂O₃, AlN and ZrO₂ 0.9 to 1.7 eV below those from internal photoemission, so such melts' barriers are left null where the cations are mostly Al or mostly Zr.", "against_photoemission": "This very pair wasn't compared. In the check's ZrO₂ on Si, the insulator's conduction edge over the channel's valence edge is 0.57 eV below the median of 3 series of measurements (whose values span 1.0 eV), and the barrier for holes is 0.30 eV above the median of 3 series of measurements (whose values span 0.6 eV). This design may miss by another amount.", "this_stack": {"electron_barrier_ev": null, "hole_barrier_ev": null, "r2scan_gap_at_one_k_point_ev": 0.353}, "mean_of_all_stacks": {"electron_barrier_ev": null, "hole_barrier_ev": null, "percent_with_a_gap": 100.0}, "partly_crystallised": false, "strongest_bragg_peak_of_the_cations": 0.29, "mean_atom_of_the_channel_faces": {"bonds_to_insulator_anions": 1.875, "bonds_to_insulator_cations": 0.0, "bonds_along_the_face": 0.125, "share_with_under_four_bonds": 0.0}, "largest_force_left_ev_angstrom": 0.029, "quench_ps": 14.1, "structure_from_learned_potential": {"lattice_angstrom": [[10.88, 0.0, 0.0], [0.0, 10.88, 0.0], [0.0, 0.0, 30.828]], "sites_fractional": [["Si", 0.9746, 0.9902, 0.4363], ["Si", 0.2798, 0.2872, 0.4413], ["Si", 0.9842, 0.5181, 0.4453], ["Si", 0.2114, 0.7109, 0.4477], ["Si", 0.5507, 0.0402, 0.4404], ["Si", 0.6986, 0.2106, 0.4374], ["Si", 0.4981, 0.4814, 0.4367], ["Si", 0.7706, 0.7819, 0.4449], ["Si", 0.1153, 0.3802, 0.4013], ["Si", 0.3775, 0.1251, 0.4012], ["Si", 0.124, 0.8689, 0.4002], ["Si", 0.3692, 0.6239, 0.4], ["Si", 0.6217, 0.3659, 0.3909], ["Si", 0.8635, 0.1279, 0.3946], ["Si", 0.6264, 0.8786, 0.3973], ["Si", 0.8656, 0.6325, 0.3971], ["Si", 0.9997, 0.2515, 0.3543], ["Si", 0.2505, 0.9978, 0.3563], ["Si", 0.9992, 0.7501, 0.3534], ["Si", 0.2461, 0.499, 0.3543], ["Si", 0.4924, 0.243, 0.3509], ["Si", 0.7477, 0.9979, 0.351], ["Si", 0.4965, 0.7498, 0.3552], ["Si", 0.7494, 0.5003, 0.3527], ["Si", 0.125, 0.125, 0.3088], ["Si", 0.375, 0.375, 0.3088], ["Si", 0.125, 0.625, 0.3088], ["Si", 0.375, 0.875, 0.3088], ["Si", 0.625, 0.125, 0.3088], ["Si", 0.875, 0.375, 0.3088], ["Si", 0.625, 0.625, 0.3088], ["Si", 0.875, 0.875, 0.3088], ["Si", 0.0, 0.0, 0.2647], ["Si", 0.25, 0.25, 0.2647], ["Si", 0.0, 0.5, 0.2647], ["Si", 0.25, 0.75, 0.2647], ["Si", 0.5, 0.0, 0.2647], ["Si", 0.75, 0.25, 0.2647], ["Si", 0.5, 0.5, 0.2647], ["Si", 0.75, 0.75, 0.2647], ["Si", 0.125, 0.375, 0.2206], ["Si", 0.375, 0.125, 0.2206], ["Si", 0.125, 0.875, 0.2206], ["Si", 0.375, 0.625, 0.2206], ["Si", 0.625, 0.375, 0.2206], ["Si", 0.875, 0.125, 0.2206], ["Si", 0.625, 0.875, 0.2206], ["Si", 0.875, 0.625, 0.2206], ["Si", 0.0, 0.25, 0.1765], ["Si", 0.25, 0.0, 0.1765], ["Si", 0.0, 0.75, 0.1765], ["Si", 0.25, 0.5, 0.1765], ["Si", 0.5, 0.25, 0.1765], ["Si", 0.75, 0.0, 0.1765], ["Si", 0.5, 0.75, 0.1765], ["Si", 0.75, 0.5, 0.1765], ["Si", 0.125, 0.125, 0.1323], ["Si", 0.375, 0.375, 0.1323], ["Si", 0.125, 0.625, 0.1323], ["Si", 0.375, 0.875, 0.1323], ["Si", 0.625, 0.125, 0.1323], ["Si", 0.875, 0.375, 0.1323], ["Si", 0.625, 0.625, 0.1323], ["Si", 0.875, 0.875, 0.1323], ["Si", 0.0019, 0.9987, 0.0877], ["Si", 0.25, 0.252, 0.0863], ["Si", 0.0025, 0.4979, 0.087], ["Si", 0.2529, 0.7507, 0.0856], ["Si", 0.4968, 0.0049, 0.0862], ["Si", 0.7488, 0.2517, 0.0857], ["Si", 0.5038, 0.4996, 0.0892], ["Si", 0.7533, 0.748, 0.0889], ["Si", 0.1271, 0.3785, 0.0404], ["Si", 0.3792, 0.1363, 0.0389], ["Si", 0.1295, 0.8808, 0.0405], ["Si", 0.3907, 0.6276, 0.044], ["Si", 0.6247, 0.3839, 0.0409], ["Si", 0.8795, 0.1251, 0.0428], ["Si", 0.6286, 0.8754, 0.0465], ["Si", 0.8803, 0.6255, 0.0435], ["Si", 0.0149, 0.2357, 0.9957], ["Si", 0.2278, 0.0343, 0.9968], ["Si", 0.9861, 0.7678, 0.9985], ["Si", 0.2774, 0.4936, 0.001], ["Si", 0.4812, 0.2887, 0.9923], ["Si", 0.769, 0.9761, 0.002], ["Si", 0.5354, 0.7368, 0.9987], ["Si", 0.7365, 0.5275, 0.9972], ["O", 0.9744, 0.4503, 0.8305], ["O", 0.549, 0.0101, 0.5989], ["O", 0.8502, 0.0733, 0.8128], ["O", 0.0685, 0.9849, 0.563], ["Zr", 0.896, 0.1664, 0.6782], ["O", 0.7618, 0.0895, 0.5552], ["Y", 0.3137, 0.0172, 0.7054], ["O", 0.5397, 0.3652, 0.5429], ["O", 0.5435, 0.3548, 0.7257], ["O", 0.6505, 0.647, 0.9805], ["Zr", 0.1024, 0.7662, 0.7283], ["O", 0.3782, 0.6197, 0.6144], ["O", 0.874, 0.5651, 0.6416], ["O", 0.3016, 0.8734, 0.5749], ["O", 0.2995, 0.5096, 0.5365], ["O", 0.7934, 0.4649, 0.954], ["O", 0.9832, 0.8843, 0.6332], ["O", 0.488, 0.9871, 0.8646], ["O", 0.4592, 0.8603, 0.6936], ["Y", 0.4969, 0.6666, 0.6657], ["O", 0.9314, 0.8421, 0.7158], ["O", 0.5812, 0.4943, 0.8901], ["O", 0.2366, 0.2593, 0.4904], ["O", 0.7812, 0.1091, 0.7301], ["O", 0.2799, 0.9862, 0.9509], ["O", 0.9811, 0.1623, 0.6196], ["O", 0.7196, 0.0262, 0.9561], ["O", 0.9427, 0.2764, 0.9518], ["Zr", 0.9015, 0.2758, 0.8092], ["O", 0.8798, 0.826, 0.8051], ["Zr", 0.526, 0.8232, 0.7566], ["O", 0.1192, 0.132, 0.9837], ["Y", 0.3612, 0.5363, 0.7707], ["O", 0.069, 0.2111, 0.8248], ["O", 0.3327, 0.2616, 0.8526], ["Zr", 0.6919, 0.9838, 0.8541], ["O", 0.2703, 0.7451, 0.493], ["O", 0.6382, 0.7801, 0.6324], ["O", 0.5246, 0.0914, 0.7021], ["O", 0.8715, 0.9296, 0.8869], ["O", 0.3814, 0.9309, 0.7769], ["Zr", 0.1681, 0.2139, 0.6314], ["O", 0.8769, 0.8864, 0.4535], ["O", 0.2932, 0.0056, 0.5007], ["O", 0.5185, 0.1748, 0.8011], ["O", 0.0687, 0.1329, 0.6988], ["O", 0.2583, 0.7015, 0.7609], ["Zr", 0.6043, 0.9624, 0.6574], ["O", 0.6882, 0.8547, 0.7151], ["Zr", 0.3192, 0.6878, 0.5548], ["Zr", 0.717, 0.4378, 0.5153], ["Zr", 0.1582, 0.8768, 0.6176], ["O", 0.5458, 0.9883, 0.4893], ["O", 0.3929, 0.3829, 0.4537], ["Y", 0.1683, 0.6334, 0.9022], ["O", 0.8375, 0.3391, 0.6705], ["O", 0.7151, 0.2691, 0.4852], ["Zr", 0.3516, 0.092, 0.8184], ["O", 0.1888, 0.2289, 0.5672], ["Zr", 0.6145, 0.1943, 0.748], ["O", 0.2302, 0.5844, 0.9645], ["Zr", 0.6174, 0.1974, 0.5695], ["Zr", 0.4333, 0.9694, 0.5422], ["Zr", 0.2664, 0.7999, 0.817], ["Zr", 0.2222, 0.5391, 0.641], ["Zr", 0.4551, 0.3489, 0.6646], ["O", 0.8273, 0.3097, 0.8733], ["O", 0.5908, 0.2632, 0.6304], ["Y", 0.0234, 0.9672, 0.8347], ["O", 0.3491, 0.51, 0.6902], ["Zr", 0.9344, 0.6471, 0.8157], ["O", 0.8153, 0.8351, 0.5789], ["Zr", 0.1595, 0.2696, 0.7329], ["Zr", 0.6625, 0.4937, 0.7576], ["Zr", 0.8922, 0.006, 0.5872], ["Zr", 0.1557, 0.0961, 0.52], ["Zr", 0.8146, 0.9315, 0.7553], ["O", 0.2581, 0.5416, 0.8412], ["O", 0.237, 0.9735, 0.8509], ["O", 0.7318, 0.3254, 0.7798], ["O", 0.8888, 0.4766, 0.4827], ["O", 0.5931, 0.5208, 0.4741], ["O", 0.5363, 0.6361, 0.7377], ["O", 0.1648, 0.6851, 0.5985], ["O", 0.9761, 0.3303, 0.7457], ["O", 0.6462, 0.9332, 0.7923], ["O", 0.2053, 0.8485, 0.6826], ["O", 0.2409, 0.0471, 0.6363], ["Y", 0.5318, 0.3182, 0.8604], ["O", 0.862, 0.8594, 0.9844], ["O", 0.0931, 0.6162, 0.6819], ["O", 0.6694, 0.7905, 0.8816], ["O", 0.0094, 0.7268, 0.948], ["O", 0.7095, 0.5679, 0.5672], ["O", 0.7904, 0.5545, 0.7197], ["O", 0.3169, 0.7601, 0.8836], ["O", 0.0285, 0.077, 0.4738], ["O", 0.7831, 0.027, 0.6481], ["O", 0.1083, 0.3784, 0.6691], ["O", 0.7259, 0.7381, 0.4918], ["Zr", 0.591, 0.6254, 0.8498], ["O", 0.881, 0.6254, 0.8854], ["Zr", 0.1795, 0.3757, 0.8418], ["O", 0.3701, 0.386, 0.9817], ["Zr", 0.9561, 0.4894, 0.7008], ["O", 0.3175, 0.3684, 0.6152], ["O", 0.5479, 0.2573, 0.9467], ["O", 0.7371, 0.6018, 0.8087], ["O", 0.0863, 0.7434, 0.8445], ["O", 0.303, 0.2364, 0.687], ["Zr", 0.8284, 0.7816, 0.9173], ["Y", 0.8385, 0.7655, 0.6544], ["Y", 0.7431, 0.215, 0.935], ["O", 0.4851, 0.8091, 0.9566], ["O", 0.4966, 0.7765, 0.5458], ["O", 0.0973, 0.6141, 0.457], ["O", 0.6627, 0.1496, 0.8752], ["O", 0.0029, 0.6119, 0.7577], ["O", 0.5852, 0.4918, 0.6521], ["O", 0.1231, 0.8928, 0.7777], ["Zr", 0.3933, 0.9015, 0.9109], ["O", 0.1023, 0.4356, 0.901], ["O", 0.5249, 0.4728, 0.8087], ["Zr", 0.3508, 0.3396, 0.545], ["O", 0.4391, 0.1592, 0.5492], ["Zr", 0.6757, 0.7433, 0.5549], ["O", 0.2211, 0.3929, 0.7756], ["Zr", 0.9195, 0.4392, 0.9029], ["Zr", 0.7423, 0.4416, 0.6236], ["O", 0.7647, 0.3376, 0.5704], ["O", 0.2597, 0.1358, 0.7642], ["O", 0.4598, 0.7232, 0.8129]]}, "structure_after_r2scan": {"lattice_angstrom": [[10.88, 0.0, 0.0], [0.0, 10.88, 0.0], [0.0, 0.0, 30.828]], "sites_fractional": [["Si", 0.9746, 0.9871, 0.4379], ["Si", 0.2795, 0.2844, 0.4431], ["Si", 0.9841, 0.5158, 0.447], ["Si", 0.213, 0.7069, 0.4495], ["Si", 0.5505, 0.0396, 0.4419], ["Si", 0.6994, 0.2075, 0.4385], ["Si", 0.4987, 0.4784, 0.4385], ["Si", 0.7701, 0.7798, 0.4469], ["Si", 0.1155, 0.3781, 0.4021], ["Si", 0.3775, 0.1227, 0.4019], ["Si", 0.1256, 0.8669, 0.401], ["Si", 0.3705, 0.6228, 0.4006], ["Si", 0.6245, 0.3641, 0.3917], ["Si", 0.8642, 0.1274, 0.3954], ["Si", 0.6252, 0.8773, 0.3984], ["Si", 0.8649, 0.631, 0.398], ["Si", 0.9996, 0.2507, 0.3549], ["Si", 0.25, 0.9972, 0.3566], ["Si", 0.9989, 0.7491, 0.3546], ["Si", 0.2457, 0.4982, 0.3555], ["Si", 0.4925, 0.2429, 0.352], ["Si", 0.7475, 0.9969, 0.3522], ["Si", 0.4968, 0.7493, 0.3557], ["Si", 0.7492, 0.5, 0.3533], ["Si", 0.125, 0.125, 0.3088], ["Si", 0.375, 0.375, 0.3088], ["Si", 0.125, 0.625, 0.3088], ["Si", 0.375, 0.875, 0.3088], ["Si", 0.625, 0.125, 0.3088], ["Si", 0.875, 0.375, 0.3088], ["Si", 0.625, 0.625, 0.3088], ["Si", 0.875, 0.875, 0.3088], ["Si", 0.0, 0.0, 0.2647], ["Si", 0.25, 0.25, 0.2647], ["Si", 0.0, 0.5, 0.2647], ["Si", 0.25, 0.75, 0.2647], ["Si", 0.5, 0.0, 0.2647], ["Si", 0.75, 0.25, 0.2647], ["Si", 0.5, 0.5, 0.2647], ["Si", 0.75, 0.75, 0.2647], ["Si", 0.125, 0.375, 0.2206], ["Si", 0.375, 0.125, 0.2206], ["Si", 0.125, 0.875, 0.2206], ["Si", 0.375, 0.625, 0.2206], ["Si", 0.625, 0.375, 0.2206], ["Si", 0.875, 0.125, 0.2206], ["Si", 0.625, 0.875, 0.2206], ["Si", 0.875, 0.625, 0.2206], ["Si", 0.0, 0.25, 0.1765], ["Si", 0.25, 0.0, 0.1765], ["Si", 0.0, 0.75, 0.1765], ["Si", 0.25, 0.5, 0.1765], ["Si", 0.5, 0.25, 0.1765], ["Si", 0.75, 0.0, 0.1765], ["Si", 0.5, 0.75, 0.1765], ["Si", 0.75, 0.5, 0.1765], ["Si", 0.125, 0.125, 0.1323], ["Si", 0.375, 0.375, 0.1323], ["Si", 0.125, 0.625, 0.1323], ["Si", 0.375, 0.875, 0.1323], ["Si", 0.625, 0.125, 0.1323], ["Si", 0.875, 0.375, 0.1323], ["Si", 0.625, 0.625, 0.1323], ["Si", 0.875, 0.875, 0.1323], ["Si", 0.0022, 0.9977, 0.0884], ["Si", 0.2504, 0.2505, 0.0869], ["Si", 0.0023, 0.4971, 0.0877], ["Si", 0.2529, 0.7503, 0.0865], ["Si", 0.4971, 0.0039, 0.0867], ["Si", 0.7492, 0.2501, 0.0863], ["Si", 0.504, 0.4992, 0.0897], ["Si", 0.7532, 0.7474, 0.0892], ["Si", 0.1255, 0.3762, 0.0418], ["Si", 0.3791, 0.1339, 0.0396], ["Si", 0.1291, 0.8793, 0.0415], ["Si", 0.3887, 0.6267, 0.0452], ["Si", 0.6243, 0.3806, 0.042], ["Si", 0.8786, 0.1223, 0.0437], ["Si", 0.6266, 0.8734, 0.0469], ["Si", 0.879, 0.6227, 0.044], ["Si", 0.0154, 0.2322, 0.998], ["Si", 0.2272, 0.0322, 0.9985], ["Si", 0.9853, 0.7657, 0.0005], ["Si", 0.2757, 0.4909, 0.0035], ["Si", 0.4792, 0.2874, 0.9942], ["Si", 0.7684, 0.9729, 0.0031], ["Si", 0.533, 0.7328, 0.0], ["Si", 0.7346, 0.5232, 0.9985], ["O", 0.9788, 0.4387, 0.8334], ["O", 0.5504, 0.0003, 0.601], ["O", 0.8481, 0.0643, 0.8154], ["O", 0.0693, 0.9772, 0.5654], ["Zr", 0.8972, 0.1567, 0.6816], ["O", 0.7626, 0.0812, 0.5585], ["Y", 0.3145, 0.0072, 0.7081], ["O", 0.5395, 0.3553, 0.5443], ["O", 0.5438, 0.3441, 0.7287], ["O", 0.6455, 0.64, 0.9828], ["Zr", 0.1028, 0.7562, 0.7307], ["O", 0.3792, 0.613, 0.6172], ["O", 0.8724, 0.5555, 0.6449], ["O", 0.3023, 0.8658, 0.5773], ["O", 0.2999, 0.5018, 0.54], ["O", 0.792, 0.4594, 0.9555], ["O", 0.9847, 0.8762, 0.6362], ["O", 0.4905, 0.9773, 0.8668], ["O", 0.46, 0.8506, 0.6961], ["Y", 0.4986, 0.6574, 0.6684], ["O", 0.9311, 0.8309, 0.7185], ["O", 0.5774, 0.488, 0.8934], ["O", 0.2398, 0.2529, 0.4923], ["O", 0.7834, 0.0988, 0.7332], ["O", 0.2791, 0.9814, 0.9529], ["O", 0.983, 0.1521, 0.623], ["O", 0.7183, 0.0245, 0.9575], ["O", 0.9421, 0.2731, 0.9543], ["Zr", 0.9014, 0.2664, 0.8116], ["O", 0.8836, 0.8165, 0.8077], ["Zr", 0.5269, 0.8129, 0.759], ["O", 0.1204, 0.1311, 0.9847], ["Y", 0.3614, 0.5252, 0.774], ["O", 0.067, 0.1952, 0.8278], ["O", 0.3326, 0.2484, 0.8555], ["Zr", 0.6931, 0.9782, 0.857], ["O", 0.2729, 0.7378, 0.495], ["O", 0.6391, 0.7709, 0.6343], ["O", 0.5264, 0.0814, 0.7047], ["O", 0.8759, 0.9246, 0.8887], ["O", 0.3831, 0.9212, 0.7792], ["Zr", 0.1691, 0.2052, 0.6342], ["O", 0.8772, 0.8833, 0.4548], ["O", 0.2903, 0.9985, 0.5039], ["O", 0.5208, 0.1647, 0.8041], ["O", 0.0698, 0.1227, 0.7024], ["O", 0.2569, 0.6892, 0.7637], ["Zr", 0.6048, 0.953, 0.6595], ["O", 0.6882, 0.8436, 0.7178], ["Zr", 0.321, 0.6803, 0.5574], ["Zr", 0.7165, 0.4303, 0.5173], ["Zr", 0.1594, 0.8688, 0.6201], ["O", 0.5454, 0.9912, 0.4912], ["O", 0.392, 0.3809, 0.4539], ["Y", 0.1691, 0.6232, 0.9042], ["O", 0.8372, 0.3286, 0.6729], ["O", 0.7157, 0.2619, 0.487], ["Zr", 0.355, 0.0816, 0.8204], ["O", 0.1877, 0.2222, 0.5699], ["Zr", 0.6163, 0.1835, 0.7507], ["O", 0.225, 0.5823, 0.9677], ["Zr", 0.6174, 0.1886, 0.5717], ["Zr", 0.433, 0.9622, 0.5441], ["Zr", 0.2657, 0.7902, 0.8192], ["Zr", 0.223, 0.5303, 0.6435], ["Zr", 0.456, 0.3402, 0.6675], ["O", 0.8287, 0.3016, 0.8755], ["O", 0.5913, 0.2552, 0.6326], ["Y", 0.0265, 0.9667, 0.8366], ["O", 0.3498, 0.5005, 0.6925], ["Zr", 0.935, 0.6375, 0.8178], ["O", 0.8176, 0.8255, 0.5816], ["Zr", 0.1614, 0.26, 0.7353], ["Zr", 0.6619, 0.4832, 0.7608], ["Zr", 0.8935, 0.9966, 0.5902], ["Zr", 0.1537, 0.0912, 0.5223], ["Zr", 0.8144, 0.92, 0.7582], ["O", 0.2635, 0.5254, 0.845], ["O", 0.2411, 0.9641, 0.8543], ["O", 0.7324, 0.3148, 0.7825], ["O", 0.8899, 0.4726, 0.4844], ["O", 0.5916, 0.5154, 0.4766], ["O", 0.5368, 0.6255, 0.7406], ["O", 0.1668, 0.6772, 0.6011], ["O", 0.9775, 0.3206, 0.7483], ["O", 0.6476, 0.9195, 0.7956], ["O", 0.2055, 0.839, 0.6852], ["O", 0.2415, 0.0384, 0.6393], ["Y", 0.5296, 0.3105, 0.8638], ["O", 0.8604, 0.8554, 0.9858], ["O", 0.093, 0.6069, 0.684], ["O", 0.6747, 0.7817, 0.8842], ["O", 0.0121, 0.7246, 0.9503], ["O", 0.7087, 0.56, 0.5692], ["O", 0.7922, 0.5422, 0.7238], ["O", 0.3167, 0.7498, 0.8855], ["O", 0.0265, 0.0726, 0.476], ["O", 0.7834, 0.0175, 0.6509], ["O", 0.1096, 0.3687, 0.6719], ["O", 0.7255, 0.7352, 0.4937], ["Zr", 0.5905, 0.618, 0.8529], ["O", 0.8905, 0.6168, 0.8878], ["Zr", 0.1804, 0.3629, 0.845], ["O", 0.3684, 0.3846, 0.9837], ["Zr", 0.957, 0.4796, 0.7036], ["O", 0.3192, 0.3597, 0.618], ["O", 0.5453, 0.255, 0.9485], ["O", 0.7386, 0.5911, 0.8125], ["O", 0.0899, 0.7298, 0.8458], ["O", 0.3047, 0.2268, 0.6897], ["Zr", 0.8354, 0.7751, 0.9184], ["Y", 0.8395, 0.7563, 0.6569], ["Y", 0.7415, 0.2133, 0.9376], ["O", 0.4819, 0.8037, 0.9577], ["O", 0.4972, 0.7703, 0.5478], ["O", 0.0968, 0.6125, 0.4582], ["O", 0.6618, 0.1438, 0.8782], ["O", 0.0041, 0.6013, 0.76], ["O", 0.5871, 0.4824, 0.6554], ["O", 0.1255, 0.8846, 0.7803], ["Zr", 0.389, 0.8953, 0.912], ["O", 0.1054, 0.4237, 0.9044], ["O", 0.5263, 0.4642, 0.8119], ["Zr", 0.3506, 0.3312, 0.5481], ["O", 0.4355, 0.1509, 0.554], ["Zr", 0.6765, 0.7362, 0.5578], ["O", 0.2216, 0.3812, 0.779], ["Zr", 0.9224, 0.4301, 0.9051], ["Zr", 0.7425, 0.4313, 0.6261], ["O", 0.764, 0.3295, 0.5721], ["O", 0.2615, 0.1268, 0.7668], ["O", 0.4592, 0.7129, 0.8153]]}, "definitions": "The barrier for holes is the channel's valence edge less the insulator's, and that for electrons is the insulator's conduction edge less the channel's. By our own rule, the glass's valence edge passes over one filled level for every 20 anions, which in oxides usually puts it 0.2 to 0.7 eV under the highest, and with nitrogen can put it further. Its conduction edge passes over up to as many empty levels that are spread over fewer than ten atoms.", "run_times": ["r²SCAN and HSE06 on the channel's crystal in our DFT code (8 atoms): 26 s on 16 vCPUs (Intel Xeon).", "melt, quench and vibrations of the glass with PET-MAD, 6 runs (87 atoms): 726 to 2,023 s each on 4 vCPUs (AMD EPYC, Intel Xeon).", "r²SCAN relaxation of the glass in our DFT code, 6 runs (87 atoms): 100 to 357 s each on 16 vCPUs (AMD EPYC, Intel Xeon).", "levels of the glass in our DFT code, once with HSE06 and twice with dielectric-dependent PBE0, 6 runs (87 atoms): 132 to 382 s each on 16 vCPUs (AMD EPYC).", "melt and quench of the insulator on the channel with PET-MAD, 10 runs (220 atoms): 819 to 1,612 s each on 16 vCPUs (AMD EPYC, Intel Xeon).", "r²SCAN relaxation of the stack in our DFT code, 10 runs (220 atoms): 90 to 190 s each on 16 vCPUs (AMD EPYC, Intel Xeon)."]}